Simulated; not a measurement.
{"formula": "AgSBr3", "space_group": "P-1", "property": "plasma frequency and Fermi velocity", "method": {"name": "r²SCAN+rVV10", "program": "The DFT code and BoltzTraP2 26.3.1", "known_error": "In our tests on 28 metals, its plasma frequencies missed the measured ones by 13% in the median and were mostly too high, most of all in the magnets Fe and FeSn, at 1.7 and 2.6 times the measured."}, "notes": ["BoltzTraP2 interpolated the bands from 1106 irreducible k-points. The sums over the Fermi surface are at 300 K, without spin–orbit coupling. The plasma frequency is Drude's, unscreened. All electrons are taken to have one mean free path λ, which isn't calculated. Correlations that make electrons heavier are left out.", "These are the figures of the magnetic order that is given, and can change much with that order.", "The remaining notes are on the crystal's structure and ground state.", "Without a U, r²SCAN+rVV10 can turn an insulating oxide or halide with moments into a metal.", "r²SCAN+rVV10 can give a metal moments that are too large, or that the real one lacks, and can choose the wrong order."], "caution": "The crystal's structure or ground state is in some doubt; see the notes after the results.", "values": {"plasma_frequency_eV": 1.81, "rms_fermi_velocity_1e5_m_per_s": 3.59, "resistivity_times_mean_free_path_1e-16_ohm_m2": 55.5, "lowest_plasma_frequency_eV": 0.3, "highest_plasma_frequency_eV": 2.94, "resistivity_times_mean_free_path_along_best_axis_1e-16_ohm_m2": 21.7, "resistivity_times_mean_free_path_along_worst_axis_1e-16_ohm_m2": null, "spin_polarisation_of_current_percent": 30}, "structure": {"cell": {"a": 3.998, "b": 5.438, "c": 12.707, "alpha": 93.06, "beta": 92.5, "gamma": 93.59}, "sites": [["Ag", "2i", 0.2017, 0.2413, 0.4105], ["S", "2i", 0.1142, 0.4419, 0.0652], ["Br", "2i", 0.1852, 0.7439, 0.4267], ["Br", "2i", 0.3153, 0.8063, 0.1415], ["Br", "2i", 0.3904, 0.7618, 0.7425]], "relaxed_in": "r²SCAN+rVV10", "starting_structure": "a calculated one from the Alexandria database"}, "ground_state": {"method": "r²SCAN+rVV10", "program": "dft", "energy_above_hull_meV_per_atom": 48, "magnetic_order": "ferromagnetic", "kind_of_order_is_decided_in_this_method": false}, "notes_on_the_results": {"notes": ["The plasma frequency is 2.94 eV along b, 1.07 at 13° from [10−1] and 0.30 at 30° from the normal to the bc plane, with a root mean square of 1.81.", "The resistivity times λ is 21.7 × 10⁻¹⁶ Ω m² along b, 139 at 14° from [10−1] and 1200 at 31° from the normal to the bc plane, with a harmonic mean of 55.5. A product of over 999 isn't given as a value, since it is only rough, and the k-mesh's noise can make it far too low.", "The mean plasma frequency is 1.46 eV for the majority spin and 1.08 eV for the minority spin, which add in squares. In these sums the two spins have 0.13 and 0.14 states per eV and atom, with root-mean-square velocities of 4.09 and 3.01 × 10⁵ m/s. With one relaxation time, the current's spin polarisation is 30%, in favour of the majority spin.", "The remaining notes are on the crystal's structure and ground state.", "The magnetic order is undecided, since the lowest states are too close to rank with confidence."]}, "run_times": {"this_property": ["r²SCAN+rVV10 single point with band energies, 6 runs (10 atoms, 352 k-points, spin-polarised): from 24 s (bands at 320 k-points) to 63 s (bands at 553 k-points) on 16 vCPUs, summing to 4.5 min.", "BoltzTraP2, band interpolation and Boltzmann transport, 3 runs (10 atoms, 6 bands): from 2 s (146 irreducible k-points) to 5 s (1,106 irreducible k-points) on 4 vCPUs (Intel Xeon), summing to 9 s.", "Together these used 73 vCPU-minutes."]}}